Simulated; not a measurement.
{"formula": "La2ThRe2N6", "space_group": "I4/mmm", "property": "orbital make-up of the electronic states", "method": {"name": "r²SCAN, with Löwdin's projections of the states", "program": "our DFT code", "known_error": "In our tests on 61 crystals, our DFT code and VASP agreed within 0.05 eV on a centre and 1 point on a share nine times in ten, but another choice of orbitals often changes a share by 10 to 60% of itself, and typically moves a centre by 0.1 eV, or by 0.3 for an early metal's d and 0.7 for a metal's p."}, "notes": ["Our DFT code projects the states on free atoms' orbitals, made orthogonal by Löwdin's method, and our own script averages over energy, so counts and shares are approximate.", "A shell's centre is the mean energy of the middle 80% of its filled states, over all its element's atoms, and its marks are the means around their 10% and 90% points. Its count includes its share of the bonds, so a formally empty shell has one too.", "What a shell has below the lowest energy that is counted, as in the 2s bands of N, O and F, is left out, so its count can be short.", "Energies are from the Fermi level, and states are counted down to −12 eV. A shell may have gaps between its marks, so its centre is a mean and needn't be a level. Weight in a distant band can pull a mark far out, and the centre too.", "Densities of states are of both spins, and are converged to about 5%, except beside narrow peaks and in dips. Those at the Fermi level are averaged over about 0.1 eV, so beside a steep edge they take in its tail.", "The rest of the states lies in shells that aren't named, such as most elements' outer s, or in no orbital, as between the atoms. Most metals' empty p shells aren't projected on, so their neighbours' counts and shares take in part of that weight.", "The d shells of La and Th are wide enough to take in part of the neighbours' states, so their weight in the filled states and at the Fermi level can be too high.", "The f shell of La is empty in the free atom, so its count is mixed in from other states, and its weight in the filled states and at the Fermi level depends much on the projection.", "The f shell of Th is empty in the free atom, so its count is mixed in from other states, and its weight in the filled states and at the Fermi level depends much on the projection.", "These states are calculated without spin–orbit coupling, which would split Re 5d, Th 5f and Th 6d."], "values": {"filled_shells": {"La 5d": {"electrons_per_atom": 1.4, "centre_eV": -3.36, "lower_mark_eV": -5.7, "upper_mark_eV": -1.0}, "La 4f": {"electrons_per_atom": 0.2, "centre_eV": -2.27, "lower_mark_eV": -4.7, "upper_mark_eV": -0.4}, "Th 6d": {"electrons_per_atom": 1.8, "centre_eV": -4.44, "lower_mark_eV": -6.8, "upper_mark_eV": -1.4}, "Th 5f": {"electrons_per_atom": 0.7, "centre_eV": -2.83, "lower_mark_eV": -5.9, "upper_mark_eV": -0.3}, "Re 5d": {"electrons_per_atom": 4.8, "centre_eV": -4.15, "lower_mark_eV": -7.2, "upper_mark_eV": -0.5}, "N 2p": {"electrons_per_atom": 4.0, "centre_eV": -4.13, "lower_mark_eV": -7.0, "upper_mark_eV": -1.7}}, "states_at_the_fermi_level_per_eV_per_atom": 0.24, "mean_states_per_eV_per_atom_in_ranges_from_the_fermi_level": {"−1.5 to 0 eV": 0.32, "−0.3 to 0 eV": 0.29, "0 to 0.3 eV": 0.25, "0 to 1.5 eV": 0.39}, "shares_at_the_fermi_level_percent": {"Re 5d": 52, "N 2p": 25, "Th 5f": 7, "La 5d": 6, "Th 6d": 3, "La 4f": 2, "the rest": 4}, "states_at_the_fermi_level_per_eV_per_atom_of_its_element": {"La 5d": 0.082, "La 4f": 0.031, "Th 6d": 0.075, "Th 5f": 0.19, "Re 5d": 0.68, "N 2p": 0.11}}, "structure": {"cell": {"a": 3.937, "c": 19.857}, "sites": [["La", "4e", 0, 0, 0.1861], ["Th", "2a", 0, 0, 0], ["Re", "4e", 0, 0, 0.4123], ["N", "4e", 0, 0, 0.3046], ["N", "8g", 0, 0.5, 0.0839]], "relaxed_in": "r²SCAN", "starting_structure": "a calculated one, made by putting other elements into a structure from the Materials Project or the Crystallography Open Database and relaxing it with the learned potential PET-OMat"}, "ground_state": {"method": "r²SCAN", "program": "our DFT code", "energy_above_hull_meV_per_atom": 46, "magnetic_order": "none"}, "notes_on_the_results": {"notes": ["Within 1.5 eV of the Fermi level the density of states, per eV and atom and averaged over about 0.1 eV, is highest (0.59) at +1.30 eV. Within 1.5 eV of the Fermi level it is lowest (0.22) at −1.35 eV."]}, "run_times": {"this_property": ["Our DFT code, r²SCAN single point with density of states (11 atoms, 9×9×9 k-mesh, 17×17×17 k-mesh for the density of states): 14 s on 16 vCPUs (AMD EPYC)."]}}